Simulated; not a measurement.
{"formula": "SnVO(PO4)", "space_group": "P-1", "property": "band gap and magnetic moments under pressure", "method": {"name": "r²SCAN+U (U = 1 eV on V), from cells of slightly less and more volume with the shape and atoms relaxed, at 0 K", "program": "dft", "known_error": "In our tests of r²SCAN on nine mostly stiff crystals without moments, the gap's dE/d ln V was on average 1.0 eV from the measured one and its dE/dP 7 meV per GPa, though a soft crystal's error per GPa can be many times that, and those tests say nothing of a magnet's slopes."}, "notes": ["The slopes leave out spin–orbit coupling, which can change them.", "The remaining notes are on the crystal's structure and ground state.", "In our tests on oxides, the gap in r²SCAN with a U missed measured ones by 0.5 eV on average, and was about as often too wide as too narrow.", "r²SCAN+U can choose the wrong magnetic order, or give one to a crystal that really has none."], "structure": {"cell": {"a": 5.267, "b": 6.579, "c": 6.87, "alpha": 112.88, "beta": 107.63, "gamma": 95.56}, "sites": [["Sn", "2i", 0.0995, 0.2778, 0.0305], ["V", "2i", 0.3411, 0.8646, 0.7407], ["P", "2i", 0.325, 0.3074, 0.6037], ["O", "2i", 0.0695, 0.2628, 0.3956], ["O", "2i", 0.2639, 0.1661, 0.726], ["O", "2i", 0.2779, 1.0028, 0.0379], ["O", "2i", 0.4075, 0.5637, 0.7708], ["O", "2i", 0.4352, 0.7572, 0.4696]], "relaxed_in": "r²SCAN+U (U = 1 eV on V)", "starting_structure": "a calculated one from the Materials Project"}, "values": {"gap_slope_with_pressure_meV_per_GPa": -55.7, "gap_slope_with_log_volume_eV": 4.34, "least_direct_gap_slope_with_log_volume_eV": 4.13, "log_moment_slope_with_log_volume": 0.06, "hydrostatic_bulk_modulus_GPa": 78.0}, "ground_state": {"method": "r²SCAN+U", "program": "dft", "energy_above_hull_meV_per_atom": 0, "band_gap_eV": 1.12, "band_gap_with_spin_orbit_eV": 1.12, "magnetic_order": "antiferromagnetic"}, "notes_on_the_results": {"notes": ["With 2% less and more volume (steps of 0.02 in ln V), and the shape and atoms relaxed, in the same magnetic order, the pressure changes by +1.67 and −1.45 GPa, which is a bulk modulus of 78.0 GPa. Each 1% of volume changes a by 0.34%, b by 0.26% and c by 0.41%, and the angles too.", "The r²SCAN+U gap changes by −87 meV when squeezed and by +87 meV when stretched, so dE/d ln V is 4.34 eV and dE/dP is −55.7 meV per GPa.", "The least direct gap changes by −85 meV when squeezed and by +81 meV when stretched, so its dE/d ln V is 4.13 eV and its dE/dP is −53.0 meV per GPa.", "The integral of the spin density's size, which is 0.26 μB per atom, changes by −0.11% when squeezed and by +0.12% when stretched, so d ln m/d ln V is 0.06."]}, "run_times": {"this_property": ["r²SCAN+U relaxation in a fixed cell, 11 runs (16 atoms, 210 k-points, spin-polarised): from 1.8 min (5 steps) to 4.0 min (6 steps) on 16 vCPUs (AMD EPYC), summing to 28 min.", "r²SCAN+U single point with band energies, 3 runs (16 atoms, 210 k-points, bands at 77 k-points, spin-polarised): 35 to 48 s each on 16 vCPUs (AMD EPYC), summing to 2.0 min.", "Together these used 8.0 vCPU-hours."]}}